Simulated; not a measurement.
{"formula": "Eu3Rh", "space_group": "Pnma", "property": "magnetic moments under pressure", "method": {"name": "r²SCAN, from cells of slightly less and more volume with the shape and atoms relaxed, at 0 K", "program": "dft", "known_error": "In our tests of r²SCAN on three strongly magnetic metals, the net moment's fall with pressure was within 12% of the measured one in two of them, but three times too small in YFe₂, and in 29 crystals whose d ln m/d ln V was 1 or more, another meta-GGA found no magnetic order in half, and typically differed by a factor of two in the rest."}, "notes": ["The remaining notes are on the crystal's structure and ground state.", "r²SCAN puts Eu's filled 4f levels too high, which narrows the gap of a compound of divalent Eu or closes it, and its volume can be 5% too small.", "r²SCAN can choose the wrong magnetic order in a metal."], "structure": {"cell": {"a": 7.673, "b": 9.713, "c": 6.621}, "sites": [["Eu", "4c", 0.0435, 0.25, 0.1429], ["Eu", "8d", 0.1715, 0.0672, 0.6642], ["Rh", "4c", 0.3805, 0.25, 0.9588]], "relaxed_in": "r²SCAN", "starting_structure": "a calculated one from the Materials Project"}, "values": {"log_moment_slope_with_log_volume": 0.01, "hydrostatic_bulk_modulus_GPa": 30.1}, "ground_state": {"method": "r²SCAN", "program": "dft", "energy_above_hull_meV_per_atom": 0, "magnetic_order": "ferromagnetic"}, "notes_on_the_results": {"notes": ["With 2% less and more volume (steps of 0.02 in ln V), and the shape and atoms relaxed, in the same magnetic order, the pressure changes by +0.63 and −0.58 GPa, which is a bulk modulus of 30.1 GPa. Each 1% of volume changes a by 0.17%, b by 0.40% and c by 0.43%.", "The integral of the spin density's size, which is 5.65 μB per atom, changes by −0.03% when squeezed and by +0.01% when stretched, so d ln m/d ln V is 0.01. The net moment changes by 0.000 and −0.002 μB per formula unit."]}, "run_times": {"this_property": ["r²SCAN relaxation in a fixed cell, 8 runs (16 atoms, 180 k-points, spin-polarised): from 93 s (4 steps) to 4.9 min (3 steps) on 16 vCPUs, summing to 21 min."]}}